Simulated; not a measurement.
{"property": "XPS core-level shifts at a defect", "host": "tetragonal SrTiO₃", "formula": "SrTiO3", "space_group": "I4/mcm", "defect": "a vacancy of Ti", "symbol": "v_Ti(-4)", "charge": -4, "series": ["Core-level shifts of the host's atoms around native defects in tetragonal SrTiO₃"], "method": "Every value is calculated by DFT, and not measured, in the plane-wave PAW program VASP 6.6.1. The cell has 130 sites, on a lattice from r²SCAN in our DFT code, with one mean-value k-point, a cutoff of 410 eV and the PAW files O, Sr_sv and Ti_sv. The start is the lowest state of this charge in an earlier search of many sites, shapes and spins, in r²SCAN and HSE06. Its relaxation is in the meta-GGA r²SCAN, as a closed shell. That state's bonds, charges and core levels are used to choose at most three atoms, within 5.5 Å of the defect. On that structure, r²SCAN, the screened hybrid HSE06 and the GGA PBEsol give each one's binding energy as the difference of two total energies (ΔSCF), without and with a whole core hole. Its electron leaves the cell, the valence electrons relax, and the atoms and the other core electrons are held. The hole has no spin, and there is no spin–orbit coupling. Such an energy holds a constant of the PAW file, so only its shift is given, from a reference in the same supercell. Our own code aligns each cell with the perfect one by its far atoms' core levels, and takes out the potential of a charged defect's images, as Kumagai and Oba's point charges (Phys. Rev. B 89, 195205) in the crystal's calculated static permittivity. Bader charges are from critic2, with the smooth valence density summed in the whole density's basins, so they can differ from all-electron ones. The warm-ups start from neutral atoms' density, which in a charged cell draws a harmless warning from VASP's mixer (BRMIX).", "definitions": "A positive shift is to a higher binding energy. It's that between two peaks of one sample, with one Fermi level, in the limit of few defects. A defect that moves the Fermi level also moves all the peaks together, which isn't counted. A charged defect's own potential is counted, with no screening by free carriers or by a nearby defect of the other sign. The initial-state part is from the Kohn–Sham core level in the ground state, and the screening part is the rest, which is negative where the electrons screen the hole better than at the reference. The final state is the one that an SCF with a closed shell reached, and there are no satellites, widths or intensities. Few atoms lie beside a dilute defect, so a shift doesn't show that its peak could be seen. A small v is a vacancy.", "lab_check": "This method missed its lab check, whose mark was a mean miss of 25%. On 36 shifts of a host's atom with one or two known bonds changed, r²SCAN's mean miss was 0.63 eV, or 56% of the measured shifts' mean size (59% in HSE06 and 52% in PBEsol). Of the 34 that were measured at 0.3 eV or more, it gave 33 the right sign and 1 almost no shift, but it gave the smaller shift of Si–H in silicon the wrong sign. All are lines of O, C, Si, Ge or As, so no metal's line was checked, and none was measured at a lone defect in a bulk crystal. They are of the same bond at a surface, at an interface or in a film, where its strain, screening and charge differ. Our shift was too large in 13 of the 14 where our defect was charged (mostly O–H), and too small in 15 of the 22 where it was neutral. On 6 shifts between two forms of a guest, mostly in heavily doped or implanted samples, r²SCAN's mean miss was 2.55 eV (89%), with every sign right. Most of that miss is from two shifts in SiO₂ between forms of opposite charge, which it made about 2.5 times too large.", "known_error": "In our tests in r²SCAN, a cell about twice as large moved 35 shifts at 16 charged defects by a mean 0.02 eV (1.5% of their mean size) and at most 0.08, and 12 shifts at 6 neutral ones by a mean 0.04 eV (6%) and at most 0.15, at a deep defect in silicon. A cutoff of 600 eV with harder PAW files for the light elements moved 20 shifts by a mean 0.01 eV (0.7%). Like atoms' core levels in the perfect cells differ by up to 0.04 eV, and mostly by under 0.01, so a shift of under 0.1 eV means little. Searching 61 defects again, with three times the random moves, found a lower state at 7 of their 183 stable charges (4%).", "lines": [{"line": "Sr 3d", "atom": "Sr10", "which": "the Sr whose bonds the defect changes most, or one of several such, which is on or near a site of its own, 3.2 Å from the nearest part of the defect", "neighbours_in_r²SCAN": "12 O at 2.57 to 2.98 Å", "Bader_charge_in_r²SCAN_e": 1.62, "against": "the line of Sr in the perfect crystal", "shift_eV": {"r²SCAN": 0.06, "HSE06": 0.05, "PBEsol": 0.07}, "agreement_between_methods": "The three methods agree that it's within 0.1 eV of zero. They span 0.02 eV.", "parts_in_r²SCAN_eV": {"initial_state": 0.07, "screening": -0.01}, "alignment_and_images_included_in_r²SCAN_eV": -0.15, "reference_sites_in_r²SCAN": [{"neighbours": "12 O at 2.67 to 2.85 Å", "Bader_charge_e": 1.63}]}, {"line": "O 1s", "atom": "O3", "which": "the O whose bonds the defect changes most, or one of several such, which is on or near a site of its own, 2.1 Å from the nearest part of the defect", "neighbours_in_r²SCAN": "1 Ti at 1.78 Å and 4 Sr at 2.58 to 2.66 Å", "Bader_charge_in_r²SCAN_e": -1.22, "against": "the line of O on the same kind of site in the perfect crystal", "shift_eV": {"r²SCAN": -0.52, "HSE06": -0.56, "PBEsol": -0.47}, "shift_from_the_mean_line_of_all_its_sites_eV": {"r²SCAN": -0.52, "HSE06": -0.56, "PBEsol": -0.46}, "agreement_between_methods": "The three methods agree on the sign. They span 0.09 eV, or 17% of their mean size.", "parts_in_r²SCAN_eV": {"initial_state": -0.57, "screening": 0.05}, "alignment_and_images_included_in_r²SCAN_eV": -0.15, "reference_sites_in_r²SCAN": [{"share": 0.67, "neighbours": "2 Ti at 1.96 Å and 4 Sr at 2.67 to 2.85 Å", "Bader_charge_e": -1.31, "shift_from_the_mean_eV": 0.0}, {"is_this_atom's": true, "share": 0.33, "neighbours": "2 Ti at 1.96 Å and 4 Sr at 2.76 Å", "Bader_charge_e": -1.31, "shift_from_the_mean_eV": 0.01}]}, {"line": "Ti 2p", "atom": "Ti17", "which": "of the Ti at and around the defect, the one with the largest initial-state shift, which is on or near a site of its own, 3.9 Å from the nearest part of the defect", "neighbours_in_r²SCAN": "6 O at 1.78 to 2.05 Å", "Bader_charge_in_r²SCAN_e": 2.24, "against": "the line of Ti in the perfect crystal", "shift_eV": {"r²SCAN": -0.46, "HSE06": -0.55, "PBEsol": -0.4}, "agreement_between_methods": "The three methods agree on the sign. They span 0.15 eV, or 32% of their mean size.", "parts_in_r²SCAN_eV": {"initial_state": -0.66, "screening": 0.2}, "alignment_and_images_included_in_r²SCAN_eV": -0.15, "reference_sites_in_r²SCAN": [{"neighbours": "6 O at 1.96 Å", "Bader_charge_e": 2.29}]}], "structure_in_r²SCAN": {"shape": "A 6-fold site of Ti is empty.", "largest_force_eV_per_Å": 0.03, "triplet_above_the_closed_shell_at_this_structure_and_k_point_eV": 2.73, "nearest_and_most_shifted_atoms": {"columns": "atom, x, y and z (Å from the defect's middle), Bader charge (e), and initial-state shift (eV; O 1s, Sr 3d and Ti 2p) from its own site in the perfect crystal, or for one of the defect's own atoms from its reference", "rows": ["O1 -0.037 0.013 2.104 -1.22 -0.55", "O2 -1.588 -1.383 0.014 -1.22 -0.56", "O3 0.045 -0.008 -2.106 -1.22 -0.57", "O4 -1.357 1.614 -0.061 -1.22 -0.56", "O5 1.370 -1.604 0.065 -1.22 -0.56", "O6 1.595 1.384 -0.009 -1.22 -0.54", "Sr7 2.600 -0.018 1.847 +1.62 +0.04", "Sr8 0.011 2.599 1.848 +1.62 +0.05", "Sr9 -2.603 0.008 -1.852 +1.62 +0.05", "Sr10 -0.014 -2.609 -1.852 +1.62 +0.07", "Sr11 0.026 2.609 -1.875 +1.61 +0.02", "Sr12 -0.032 -2.621 1.865 +1.61 +0.03", "Sr13 2.619 -0.026 -1.868 +1.61 +0.05", "Sr14 -2.621 0.013 1.866 +1.61 +0.05", "Ti15 -2.732 2.733 0.002 +2.24 -0.66", "Ti16 2.723 -2.750 -0.007 +2.24 -0.66", "Ti17 -2.755 -2.724 -0.005 +2.24 -0.66", "Ti18 2.757 2.723 -0.009 +2.24 -0.66", "Ti19 0.002 0.006 3.881 +2.24 -0.65", "Ti20 0.000 -0.020 -3.885 +2.24 -0.65"]}, "primitive_cell_Å": ["-5.5178 0.0000 0.0000", "0.0000 -5.5178 0.0000", "2.7589 2.7589 3.9129"], "supercell_matrix": [[-2, 1, 0], [-1, -1, 1], [2, 1, 3]], "nearest_image_Å": 12.3}, "run_times": ["r²SCAN relaxation in VASP, with core levels and a triplet's single point (129 atoms): 1,358 s on 16 vCPUs (AMD EPYC).", "r²SCAN relaxation of the perfect cell in VASP, with core levels and Bader charges (130 atoms): 259 s on 16 vCPUs (AMD EPYC).", "r²SCAN single point in VASP, and its Bader charges in critic2, 2 runs (129 to 130 atoms): 240 to 336 s each on 16 vCPUs (AMD EPYC).", "r²SCAN single points without a core hole and with each, in VASP, from a semilocal warm-up, 4 runs (129 to 130 atoms): 279 to 1,667 s each on 16 vCPUs (AMD EPYC).", "HSE06 single point without a core hole, in VASP, from a semilocal warm-up, 2 runs (129 to 130 atoms): 1,240 to 1,361 s each on 16 vCPUs (AMD EPYC).", "HSE06 single point with a core hole, in VASP, from a semilocal warm-up, 7 runs (129 to 130 atoms): 883 to 1,790 s each on 16 vCPUs (AMD EPYC, Intel Xeon).", "PBEsol single points without a core hole and with each, in VASP, from a semilocal warm-up, 4 runs (129 to 130 atoms): 173 to 623 s each on 16 vCPUs (AMD EPYC).", "PBEsol single point without a core hole, in VASP, from a semilocal warm-up (130 atoms): 203 s on 16 vCPUs (AMD EPYC)."]}